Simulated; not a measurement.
{"formula": "ICl5", "space_group": "Pm", "property": "optical response and colour of a metal", "method": {"name": "r²SCAN+rVV10", "program": "dft", "known_error": "In our tests on 21 metals, its reflectance near 633 nm missed the measured one by 4 percentage points in the median, but by 19 to 28 in copper, TiN and AuAl₂, and in an earlier test by 38 in VN."}, "notes": ["The spectrum is that of independent particles, without local fields or spin–orbit coupling. The free electrons' damping isn't calculated, but taken as 0.1 eV. The transitions between bands are smeared by 0.1 eV, and their lifetimes, which would smooth peaks and dips, are left out.", "A reflectance is a flat surface's at normal incidence, and the colour is that of its mirror reflection in daylight. They and ε are means over polarisations. The film is free-standing and has that mean ε, and the sunlight is AM1.5G. The sphere is far smaller than the wavelength, and a value for a range is a mean over photon energy. The dip is the lowest clear local minimum from 390 to 750 nm, and its place is only rough.", "Local fields would change ε most for light polarised perpendicular to its chains.", "The lowest plasmon is taken as the first energy at which ε₁ rises through zero with an ε₂ under 2, or under 5 if that zero is sharp. The strongest peak of energy loss can lie far higher."], "caution": "The crystal's structure or ground state is in some doubt; see the notes after the results.", "values": {"unscreened_plasma_energy_of_free_electrons_eV": 2.03, "least_unscreened_plasma_energy_over_polarisations_eV": 0.12, "polarisation_of_plasmon_and_onset": "in the direction in which the crystal conducts best", "lowest_plasmon_eV": 5.29, "interband_onset_eV": null, "reflectance_percent": {"450 nm": 18, "550 nm": 19, "633 nm": 16, "650 nm": 16}, "permittivity_at_633_nm": {"ε1": 2.7, "ε2": 1.8}, "dip_in_reflectance": {"wavelength_nm": 410, "reflectance_percent": 15}, "interband_ε2": {"0.5 eV": 8.4, "0.75 eV": 8.3, "1 eV": 5.5, "1.25 eV": 2.4, "1.5 eV": 2.4, "2 eV": 1.9, "3 eV": 1.7, "5 eV": 5.0}, "colour_CIELAB": {"L*": 50, "a*": -3, "b*": 1, "C*": 3}, "sunlight_absorbed_by_an_opaque_piece_percent": 75, "daylight_through_a_10_nm_film_percent": 82, "width_of_hyperbolic_range_eV": 0.54, "absorption_of_a_small_sphere_in_water_um2_per_um3": {"400 to 700 nm": 15, "700 to 1350 nm": 9.6}, "mean_interband_ε2_from_800_to_2500_nm": 5.1}, "structure": {"cell": {"a": 4.783, "b": 5.113, "c": 7.735, "beta": 93.54}, "sites": [["I", "1a", 0, 0, 0], ["Cl", "1a", 0.3624, 0, 0.2399], ["Cl", "1a", 0.6213, 0, 0.7709], ["Cl", "1b", 0.1588, 0.5, 0.5831], ["Cl", "1b", 0.7664, 0.5, 0.4785], ["Cl", "1b", 0.9209, 0.5, 0.0445]], "relaxed_in": "r²SCAN+rVV10", "starting_structure": "a calculated one from the Alexandria database"}, "ground_state": {"method": "r²SCAN+rVV10", "program": "dft", "energy_above_hull_meV_per_atom": 102, "magnetic_order": "none"}, "notes_on_the_results": {"notes": ["The free electrons' plasma energy is 2.03 eV (3.3 along b, 1.3 along a and 0.1 perpendicular to the ab plane). The plasmon is given for light polarised in the direction in which the crystal conducts best. That polarisation's ε₁ first rises through zero at 1.94 eV, but with an ε₂ of 3.8 that is too damped to count as a plasmon. With such a loss a zero counts only if its width is under a fifth of its energy, and this one's width is 1.15 eV. The lowest zero that is sharp, or has little loss, is the plasmon at 5.29 eV.", "Up to 8 eV, the mean ε₂ of the transitions between bands has local peaks of 2.6 at 2.7 eV, 4.5 at 3.9 eV, 7.7 at 4.8 eV and 1.9 at 7.5 eV. For light polarised in the direction in which the crystal conducts best, the ε₂ of the transitions between bands is already over 1 at 0.3 eV, the lowest energy that is looked at, so no onset is given. A clear window, in which it stays under 1 just above the plasmon, is looked for only where the plasmon lies under 5 eV.", "At 633 nm, by axis, ε is 0.14 + 4.0i along b, 2.2 + 0.52i at 32° from c and 5.7 + 0.90i at 36° from a. Depending on the polarisation, the reflectance runs from 5 to 27%, a contrast of 22 points.", "Between 0.5 and 5 eV, a small sphere of it in water absorbs with its most prominent peak at 4.96 eV, where its cross-section for each volume is 57 μm² per μm³ and ε is −1.6 + 1.9i for the polarisation that absorbs most. The sphere's plasmon needs ε₁ near −3.5 and a small ε₂.", "From 1.00 eV to 1.54 eV the crystal is hyperbolic: ε₁ is negative for one polarisation and positive for another, and in both larger in size than ε₂. The loss matters least at 1.24 eV, where ε is −9.7 + 6.6i along b and 5.9 + 0.76i at 36° from c. Its lower end is set by the negative ε₁, and just beyond it ε is −16 + 16i along b. Its upper end is set by the negative ε₁, and just beyond it ε is −4.3 + 4.3i along b. The next widest such range is from 4.99 to 5.46 eV.", "The remaining notes are on the crystal's structure and ground state.", "In our runs, under 1% of the halogen-rich crystals that began from a measured structure were metals without moments. So the real crystal may distort, split its valences or take moments, and have a gap, though HSE06 seldom opened one in such a metal's own structure."]}, "run_times": {"this_property": ["r²SCAN+rVV10 single point with independent-particle optics (6 atoms, 336 k-points, 168-point k-mesh for the optics, 79 bands, k·p interpolation between the k-points): 93 s on 4 vCPUs (Intel Xeon)."]}}